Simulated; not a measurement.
{"formula": "PbGe2I6", "space_group": "R-3m", "property": "refractive index and optical absorption", "method": {"name": "r²SCAN+rVV10 by independent particles, moved to HSE06's gap, without excitons, local fields, phonons or spin–orbit coupling", "program": "dft", "known_error": "In our tests on 54 crystals with direct gaps over 1.2 eV, it missed the refractive index measured below the gap by 3% on average, while Abbe numbers were about a quarter too high, and absorption near the edge was often only half the measured."}, "notes": ["Local fields would lower the index and the absorption most for light polarised perpendicular to its layers. In our tests on four layered semiconductors, that index less the one within the layers was 0.2 to 0.6 too high, so a large birefringence may be half the real one, and a small one many times too small or of the wrong sign. If p, d or f levels of Pb and I form a band edge, spin–orbit coupling mixes them, which can brighten a weak or forbidden transition, though not one that parity forbids, and can shrink the spread between polarisations.", "The onsets share the error of HSE06's gap. In our tests on ten halides of Tl or Pb, HSE06 without spin–orbit coupling missed the measured gap by 0.3 eV on average, either way.", "In our tests on five halides of Tl or Pb, HSE06's gap with the coupling was 0.4 to 1.0 eV narrower than the measured one.", "Coordinates of k are in the reciprocal axes of the conventional cell.", "The remaining notes are on the crystal's structure and ground state.", "Without spin–orbit coupling, the gap in r²SCAN+rVV10 of a halide of Tl or Pb is typically about 10% too narrow.", "With spin–orbit coupling a gap in r²SCAN+rVV10 is usually too narrow, so it needn't be nearer the real one than the gap without."], "caution": "Some of these results are doubtful; see the notes after them.", "values": {"refractive_index_at_long_wavelengths": 2.68, "electronic_permittivity": 7.19, "refractive_index_at_589_nm": 2.96, "refractive_index_at_589_nm_by_polarisation": {"across c": 3.01, "along c": 2.87}, "birefringence_at_long_wavelengths": 0.085, "birefringence_at_589_nm": 0.142, "abbe_number": null, "onset_of_direct_absorption_at_1_per_μm_eV": 2.83, "onset_above_band_gap_eV": 0.29, "onset_of_direct_absorption_at_10_per_μm_eV": 3.13, "direct_absorption_at_589_nm_per_μm": 0, "efficiency_of_an_ideal_solar_cell_0.5_μm_thick_by_direct_absorption_percent": 7.5}, "structure": {"cell": {"a": 4.314, "c": 62.981}, "sites": [["Pb", "3a", 0, 0, 0], ["Ge", "6c", 0, 0, 0.4461], ["I", "6c", 0, 0, 0.0857], ["I", "6c", 0, 0, 0.1934], ["I", "6c", 0, 0, 0.3013]], "relaxed_in": "r²SCAN+rVV10", "starting_structure": "a calculated one, made by putting other elements into a structure from the Materials Project or the Crystallography Open Database and relaxing it with the learned potential PET-OMat"}, "ground_state": {"method": "r²SCAN+rVV10", "program": "dft", "energy_above_hull_meV_per_atom": 12, "magnetic_order": "none"}, "notes_on_the_results": {"notes": ["Every transition is moved up by 0.40 eV, which makes the least direct gap 2.54 eV, as in HSE06. That is also its band gap.", "The transition across r²SCAN+rVV10's least direct gap, at the zone-boundary point k = (0, 0, 1.5), is weak: its Kane energy 2|p|²/m is 0.50 eV, as a mean over polarisations (0.00 across c and 1.5 along c). The first transition at that point whose mean Kane energy is 1 eV or more lies 0.57 eV higher.", "Some polarisation reaches 1 per μm at 2.69 eV, and at 2.90 eV all of them do, a spread of 0.21 eV. By axis, it is first reached at 2.90 eV across c and 2.69 eV along c.", "Up to 10 eV, the mean ε₂, smoothed by 0.1 eV, has peaks of 18 at 4.6 eV and 4.7 at 8.7 eV.", "The mean index rises by 0.2873 from 656 to 486 nm, for an Abbe number of 6.8, which doesn't count, since the crystal absorbs at or near those wavelengths.", "Sunlight (AM1.5G) offers 5.8 mA/cm² above the band gap of 2.54 eV, of which a film 500 nm thick on a mirror, with no reflection at its front, absorbs 3.7. With only the radiative loss of a perfect absorber with that gap, a film's efficiency would be 7.5%.", "Spin–orbit coupling, which is left out, narrows the least direct gap by 0.26 eV, and may move the onsets by as much."]}, "run_times": {"this_property": ["HSE06 single point with band energies (9 atoms, 49 k-points, bands at 3 k-points): 34 s on 16 vCPUs (Intel Xeon 6975P-C).", "r²SCAN+rVV10 single point with independent-particle optics (9 atoms, 49 k-points, 130 bands, k·p interpolation between the k-points): 59 s on 4 vCPUs (Intel Xeon).", "r²SCAN+rVV10 single point with independent-particle optics (9 atoms, 49 k-points, 1 k-point for the optics, 20 empty bands): 31 s on 4 vCPUs (Intel Xeon).", "Together these used 15 vCPU-minutes."]}}